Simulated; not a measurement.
{"formula": "FeRhIr2", "space_group": "C2/m", "property": "altermagnetism and spin splitting", "method": {"name": "r²SCAN", "program": "dft", "known_error": "Its classing of a given order agreed with a second analysis for all 137 antiferromagnets in our tests, so it is as sure as the calculated order and structure."}, "notes": ["The values leave out spin–orbit coupling.", "The remaining notes are on the crystal's structure and ground state.", "r²SCAN puts the magnetic metals Cr, Fe and Co too low in energy beside many of their compounds, so one that has been made can seem unstable, most of all where that element is among its competing phases.", "r²SCAN can give a metal moments that are too large, or that the real one lacks, and can choose the wrong order."], "structure": {"cell": {"a": 8.886, "b": 2.703, "c": 4.642, "beta": 101.1}, "sites": [["Fe", "2a", 0, 0, 0], ["Rh", "2d", 0, 0.5, 0.5], ["Ir", "4i", 0.2533, 0, 0.7532]], "relaxed_in": "r²SCAN", "starting_structure": "a calculated one from the Alexandria database"}, "values": {"is_altermagnet": false, "largest_spin_moment_within_a_sphere_μB": 3.23}, "ground_state": {"method": "r²SCAN", "program": "dft", "energy_above_hull_meV_per_atom": 19, "magnetic_order": "antiferromagnetic"}, "notes_on_the_results": {"notes": ["In the calculated order, spins are parallel out to 2.70 Å, and opposed in 2/3 of the Fe–Fe pairs at 4.64 Å and in all at 5.37 Å. The real crystal's pattern can be another.", "It isn't an altermagnet, since a translation takes one spin's atoms to the other's, which makes the two spins' bands the same at every k-point. None of the orders that were searched is one."]}}